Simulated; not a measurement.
{"formula": "Pd2AgZn3", "space_group": "P4/mmm", "property": "relaxed structure and formation energy", "method": {"name": "r²SCAN", "program": "dft", "known_error": "On alloys and other crystals with few anions or none in our tests, it missed measured formation enthalpies by 0.05 eV per atom and volumes by 1.5% on average. Its competing phases and elements may have used any of our builds. Put on one zero, their energies agreed within 0.13 meV per atom in nine of ten, but about one magnetic run in fifty ended in another state."}, "notes": ["A learned potential took the relaxation's first steps, and DFT finished it. No distortion of lower symmetry was looked for, except any that an order of spins or orbitals brings, so the crystal may be unstable against one.", "The hull is built from a list of measured and predicted phases of these elements, in the same method. Most of those were relaxed by a learned potential and then loosely by DFT, which in a few left the potential's cell as it was.", "In our tests the cohesive energies of 22 transition metals missed by 0.4 eV per atom on average, and a compound carries its elements' errors in proportion.", "The states at the Fermi level are averaged over about 0.1 eV.", "A label such as Zn1 counts that element's sites, in the structure's order.", "The formation energy is relative to fcc Pd (ferromagnetic in r²SCAN, unlike the real metal; the moments lower that metal by about 10 meV per Pd atom), fcc Ag and hcp Zn.", "Our list of phases has no other structure of this formula, so none was compared."], "structure": {"cell": {"a": 2.925, "c": 10.159}, "sites": [["Pd", "2g", 0, 0, 0.3397], ["Ag", "1a", 0, 0, 0], ["Zn", "1d", 0.5, 0.5, 0.5], ["Zn", "2h", 0.5, 0.5, 0.1804]], "relaxed_in": "r²SCAN", "before_relaxation": {"source": "a calculated one from the Alexandria database", "space_group": "P4/mmm", "cell": {"a": 2.942, "c": 10.423}, "sites": [["Pd", "2g", 0, 0, 0.3399], ["Ag", "1a", 0, 0, 0], ["Zn", "1d", 0.5, 0.5, 0.5], ["Zn", "2h", 0.5, 0.5, 0.1809]]}}, "values": {"formation_energy_eV_per_atom": -0.399, "energy_above_hull_meV_per_atom": 25, "cohesive_energy_eV_per_atom": 2.98, "band_gap_eV": 0.0, "states_at_fermi_level_per_eV_per_atom": 0.29, "unenhanced_sommerfeld_coefficient_mJ_per_K2_per_mol_of_atoms": 0.69, "density_g_per_cm3": 9.88, "volume_Å3_per_atom": 14.48, "magnetic_order": "none", "dimensions_of_bonding": 3, "is_polar": false, "nearest_neighbours_Å": {"Pd–Zn": 2.63, "Ag–Zn": 2.76}, "neighbours": {"Pd": "8 Zn at 2.63 Å and 4 Pd at 2.92 Å", "Ag": "8 Zn at 2.76 Å and 4 Ag at 2.92 Å [cuboctahedron]", "Zn1": "8 Pd at 2.63 Å and 4 Zn at 2.92 Å", "Zn2": "4 Pd at 2.63 Å, 4 Ag at 2.76 Å and 4 Zn at 2.92 Å"}, "shortest_distances_of_other_pairs_Å": {"Pd–Ag": 3.45}, "lowest_mixture_of_other_formulas": [{"formula": "PdZn", "space_group": "P4/mmm", "share_of_atoms": 0.5, "formation_energy_eV_per_atom": -0.596, "structure_is_from": "the Materials Project"}, {"formula": "PdZn3", "space_group": "I4/mmm", "share_of_atoms": 0.333, "formation_energy_eV_per_atom": -0.376, "structure_is_from": "the Materials Project"}, {"formula": "Ag", "share_of_atoms": 0.167}], "energy_above_that_mixture_meV_per_atom": 25}, "notes_on_the_results": {"notes": ["No lower state came from starting with parallel spins."]}, "run_times": {"relaxation_and_ground_state": ["The learned potential PET-MAD, first guess at the structure, which DFT may not use (6 atoms): 9 s on 4 vCPUs (AMD EPYC).", "r²SCAN single point, 5 runs (6 atoms): from 6 s (392 k-points, light settings) to 11 s (392 k-points, spin-polarised, light settings) on 4 vCPUs (AMD EPYC), summing to 44 s.", "r²SCAN relaxation (6 atoms, 486 k-points, 6 steps): 15 s on 4 vCPUs (AMD EPYC).", "r²SCAN single point with band energies (6 atoms, 484 k-points, bands at 241 k-points): 18 s on 4 vCPUs (AMD EPYC).", "Together these used 5.7 vCPU-minutes."]}}